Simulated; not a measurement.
{"material": "amorphous Hf₀.₉Sc₀.₁O₁.₉₅ on GaN", "family": "amorphous insulators on GaN and silicon carbide", "design": {"channel": "GaN", "host": "Hf", "guest": "Sc", "share": 0.1, "nitrogen": 0}, "what": "one periodic stack of amorphous Hf₀.₉Sc₀.₁O₁.₉₅ and GaN(0001), with two interfaces", "formula": "Ga120Hf32Sc4H18N120O79", "method": "Quenched from the melt with the learned potential PET-MAD, and partly relaxed in r²SCAN with the channel's inner planes held. The barriers use this stack's line-up, HSE06 edges for the channel, and dielectric-dependent PBE0 edges for the vibrating glass. The channel is two mirrored halves, whose backs are capped with hydrogen and face each other across a gap.", "check_against_measurements": {"summary": "Barriers for holes were compared with 18 photoemission values from three groups, mostly of simple oxides on GaN. A change of insulator within one group's values was 0.63 eV off, against 1.03 eV for predicting no change, but among the metal oxides alone it was hardly better than predicting no change. Barriers for electrons failed the same check (1.6 eV off, no better than no change), and oxynitrides, the interface's own dipole and the other properties are unchecked.", "properties": {"barrier for holes": {"bar": "missed, with an error in a change of 0.63 eV, where 0.5 was allowed and predicting no change gives 1.03", "least_change_taken_as_resolved": "0.65 eV"}}, "failed": {"barrier for electrons": "an error in a change of 1.63 eV, against a bar of 0.50 and 1.60 for predicting no change"}}, "known_limit": "Against 12 measured cases on GaN and SiC, ten of this method's conduction edges were within about 0.8 eV, as often high as low. MgO's was about 3 eV too low, and that of an oxide of Al and Ti 1.5 eV too high. So a change in the barrier for electrons between insulators was no better than predicting none.", "caveats": ["By our own rule, a cell is partly crystallised if its cations' strongest Bragg peak is over half a perfect crystal's. Glassy ones have 0.15 to 0.4 of it, and some lie between.", "The hybrid's gaps of these glasses can miss those of real films by about 2 eV either way. Silica's is 9.9 eV against a measured 8.9 (Afanas'ev and Stesmans, 2000), and MgO's barriers on GaN are 2.3 eV for holes and 0.1 for electrons, against a measured 1.2 and 2.8 (Supardan and colleagues, 2019)."], "against_photoemission": "This very pair wasn't compared. In the check's HfO₂ on GaN, the barrier for holes is 0.31 eV above the median of 2 series of measurements (whose values span 1.3 eV). This design may miss by another amount.", "quench_ps": 13.8, "partly_crystallised": false, "strongest_bragg_peak_of_the_cations": 0.396, "barriers_ev": {"electrons": 1.647, "holes": 1.258}, "r2scan_gap_at_one_k_point_ev": 2.385, "largest_force_left_ev_angstrom": 0.088, "structure_from_learned_potential": {"lattice_angstrom": [[9.567, 5.524, 0.0], [-9.567, 5.524, 0.0], [0.0, 0.0, 44.349]], "sites_fractional": [["Ga", 0.9971, 0.4962, 0.6307], ["Ga", 0.163, 0.8266, 0.631], ["Ga", 0.9939, 0.9961, 0.6345], ["Ga", 0.1631, 0.3337, 0.6329], ["Ga", 0.3323, 0.6653, 0.6316], ["Ga", 0.3268, 0.1562, 0.6318], ["Ga", 0.4949, 0.4907, 0.6338], ["Ga", 0.6624, 0.8235, 0.6334], ["Ga", 0.4979, 0.9992, 0.6323], ["Ga", 0.6668, 0.3308, 0.6337], ["Ga", 0.8292, 0.663, 0.6309], ["Ga", 0.8308, 0.1645, 0.6333], ["N", 0.1649, 0.6612, 0.617], ["N", 0.33, 0.9938, 0.6168], ["N", 0.1611, 0.164, 0.6196], ["N", 0.3314, 0.4968, 0.6185], ["N", 0.5001, 0.8319, 0.6189], ["N", 0.4971, 0.3248, 0.6187], ["N", 0.6599, 0.6577, 0.6178], ["N", 0.8271, 0.9944, 0.6192], ["N", 0.6658, 0.1649, 0.6184], ["N", 0.8308, 0.4973, 0.6176], ["N", 0.9971, 0.8327, 0.6185], ["N", 0.996, 0.329, 0.6176], ["Ga", 0.1667, 0.666, 0.5735], ["Ga", 0.3334, 0.9996, 0.5735], ["Ga", 0.1656, 0.1663, 0.5747], ["Ga", 0.3333, 0.4994, 0.5744], ["Ga", 0.5005, 0.8335, 0.5744], ["Ga", 0.5002, 0.3323, 0.5746], ["Ga", 0.6652, 0.6653, 0.5741], ["Ga", 0.8324, 0.9992, 0.5748], ["Ga", 0.6669, 0.1667, 0.5744], ["Ga", 0.8326, 0.4993, 0.5738], ["Ga", 0.9998, 0.834, 0.5742], ["Ga", 0.9994, 0.3324, 0.5739], ["N", 0.0, 0.5, 0.5597], ["N", 0.1667, 0.8333, 0.5597], ["N", 0.0, 0.0, 0.5597], ["N", 0.1667, 0.3333, 0.5597], ["N", 0.3333, 0.6667, 0.5597], ["N", 0.3333, 0.1667, 0.5597], ["N", 0.5, 0.5, 0.5597], ["N", 0.6667, 0.8333, 0.5597], ["N", 0.5, 0.0, 0.5597], ["N", 0.6667, 0.3333, 0.5597], ["N", 0.8333, 0.6667, 0.5597], ["N", 0.8333, 0.1667, 0.5597], ["Ga", 0.0, 0.5, 0.5155], ["Ga", 0.1667, 0.8333, 0.5155], ["Ga", 0.0, 0.0, 0.5155], ["Ga", 0.1667, 0.3333, 0.5155], ["Ga", 0.3333, 0.6667, 0.5155], ["Ga", 0.3333, 0.1667, 0.5155], ["Ga", 0.5, 0.5, 0.5155], ["Ga", 0.6667, 0.8333, 0.5155], ["Ga", 0.5, 0.0, 0.5155], ["Ga", 0.6667, 0.3333, 0.5155], ["Ga", 0.8333, 0.6667, 0.5155], ["Ga", 0.8333, 0.1667, 0.5155], ["N", 0.1667, 0.6667, 0.5011], ["N", 0.3333, 1.0, 0.5011], ["N", 0.1667, 0.1667, 0.5011], ["N", 0.3333, 0.5, 0.5011], ["N", 0.5, 0.8333, 0.5011], ["N", 0.5, 0.3333, 0.5011], ["N", 0.6667, 0.6667, 0.5011], ["N", 0.8333, 1.0, 0.5011], ["N", 0.6667, 0.1667, 0.5011], ["N", 0.8333, 0.5, 0.5011], ["N", 0.0, 0.8333, 0.5011], ["N", 1.0, 0.3333, 0.5011], ["Ga", 0.1667, 0.6667, 0.457], ["Ga", 0.3333, 1.0, 0.457], ["Ga", 0.1667, 0.1667, 0.457], ["Ga", 0.3333, 0.5, 0.457], ["Ga", 0.5, 0.8333, 0.457], ["Ga", 0.5, 0.3333, 0.457], ["Ga", 0.6667, 0.6667, 0.457], ["Ga", 0.8333, 1.0, 0.457], ["Ga", 0.6667, 0.1667, 0.457], ["Ga", 0.8333, 0.5, 0.457], ["Ga", 0.0, 0.8333, 0.457], ["Ga", 1.0, 0.3333, 0.457], ["N", 0.0, 0.5, 0.4425], ["N", 0.1667, 0.8333, 0.4425], ["N", 0.0, 0.0, 0.4425], ["N", 0.1667, 0.3333, 0.4425], ["N", 0.3333, 0.6667, 0.4425], ["N", 0.3333, 0.1667, 0.4425], ["N", 0.5, 0.5, 0.4425], ["N", 0.6667, 0.8333, 0.4425], ["N", 0.5, 0.0, 0.4425], ["N", 0.6667, 0.3333, 0.4425], ["N", 0.8333, 0.6667, 0.4425], ["N", 0.8333, 0.1667, 0.4425], ["Ga", 0.0, 0.5, 0.3984], ["Ga", 0.1667, 0.8333, 0.3984], ["Ga", 0.0, 0.0, 0.3984], ["Ga", 0.1667, 0.3333, 0.3984], ["Ga", 0.3333, 0.6667, 0.3984], ["Ga", 0.3333, 0.1667, 0.3984], ["Ga", 0.5, 0.5, 0.3984], ["Ga", 0.6667, 0.8333, 0.3984], ["Ga", 0.5, 0.0, 0.3984], ["Ga", 0.6667, 0.3333, 0.3984], ["Ga", 0.8333, 0.6667, 0.3984], ["Ga", 0.8333, 0.1667, 0.3984], ["N", 0.1667, 0.6667, 0.384], ["N", 0.3333, 1.0, 0.384], ["N", 0.1667, 0.1667, 0.384], ["N", 0.3333, 0.5, 0.384], ["N", 0.5, 0.8333, 0.384], ["N", 0.5, 0.3333, 0.384], ["N", 0.6667, 0.6667, 0.384], ["N", 0.8333, 1.0, 0.384], ["N", 0.6667, 0.1667, 0.384], ["N", 0.8333, 0.5, 0.384], ["N", 0.0, 0.8333, 0.384], ["N", 1.0, 0.3333, 0.384], ["H", 0.3333, 1.0, 0.361], ["H", 0.1667, 0.1667, 0.361], ["H", 0.3333, 0.5, 0.361], ["H", 0.5, 0.8333, 0.361], ["H", 0.6667, 0.6667, 0.361], ["H", 0.6667, 0.1667, 0.361], ["H", 0.8333, 0.5, 0.361], ["H", 0.0, 0.8333, 0.361], ["H", 1.0, 0.3333, 0.361], ["Ga", 0.9954, 0.501, 0.9976], ["Ga", 0.1634, 0.836, 0.0016], ["Ga", 0.0001, 0.0012, 0.9997], ["Ga", 0.1635, 0.3339, 0.0001], ["Ga", 0.3307, 0.6678, 0.001], ["Ga", 0.3344, 0.1671, 0.0001], ["Ga", 0.494, 0.4976, 0.0006], ["Ga", 0.6653, 0.8328, 0.0001], ["Ga", 0.4965, 0.9992, 0.002], ["Ga", 0.6638, 0.3317, 0.9997], ["Ga", 0.8281, 0.6663, 0.0007], ["Ga", 0.8331, 0.1694, 0.9989], ["N", 0.1612, 0.6662, 0.0139], ["N", 0.331, 0.001, 0.0155], ["N", 0.1663, 0.1675, 0.0137], ["N", 0.329, 0.4985, 0.015], ["N", 0.499, 0.832, 0.0151], ["N", 0.499, 0.3334, 0.0145], ["N", 0.6596, 0.6644, 0.0147], ["N", 0.8338, 0.0025, 0.0138], ["N", 0.6672, 0.1682, 0.0145], ["N", 0.83, 0.4997, 0.0138], ["N", 0.995, 0.8342, 0.0151], ["N", 0.9977, 0.3363, 0.0135], ["Ga", 0.1654, 0.666, 0.0582], ["Ga", 0.333, 0.0003, 0.059], ["Ga", 0.1666, 0.1667, 0.0582], ["Ga", 0.3329, 0.4998, 0.0587], ["Ga", 0.5001, 0.8329, 0.0588], ["Ga", 0.5001, 0.3333, 0.0585], ["Ga", 0.6655, 0.6664, 0.0586], ["Ga", 0.8336, 0.0006, 0.0581], ["Ga", 0.6674, 0.1674, 0.0585], ["Ga", 0.8333, 0.4999, 0.058], ["Ga", 0.9992, 0.8336, 0.0587], ["Ga", 0.9995, 0.334, 0.0579], ["N", 0.0, 0.5, 0.073], ["N", 0.1667, 0.8333, 0.073], ["N", 0.0, 0.0, 0.073], ["N", 0.1667, 0.3333, 0.073], ["N", 0.3333, 0.6667, 0.073], ["N", 0.3333, 0.1667, 0.073], ["N", 0.5, 0.5, 0.073], ["N", 0.6667, 0.8333, 0.073], ["N", 0.5, 0.0, 0.073], ["N", 0.6667, 0.3333, 0.073], ["N", 0.8333, 0.6667, 0.073], ["N", 0.8333, 0.1667, 0.073], ["Ga", 0.0, 0.5, 0.1171], ["Ga", 0.1667, 0.8333, 0.1171], ["Ga", 0.0, 0.0, 0.1171], ["Ga", 0.1667, 0.3333, 0.1171], ["Ga", 0.3333, 0.6667, 0.1171], ["Ga", 0.3333, 0.1667, 0.1171], ["Ga", 0.5, 0.5, 0.1171], ["Ga", 0.6667, 0.8333, 0.1171], ["Ga", 0.5, 0.0, 0.1171], ["Ga", 0.6667, 0.3333, 0.1171], ["Ga", 0.8333, 0.6667, 0.1171], ["Ga", 0.8333, 0.1667, 0.1171], ["N", 0.1667, 0.6667, 0.1316], ["N", 0.3333, 1.0, 0.1316], ["N", 0.1667, 0.1667, 0.1316], ["N", 0.3333, 0.5, 0.1316], ["N", 0.5, 0.8333, 0.1316], ["N", 0.5, 0.3333, 0.1316], ["N", 0.6667, 0.6667, 0.1316], ["N", 0.8333, 1.0, 0.1316], ["N", 0.6667, 0.1667, 0.1316], ["N", 0.8333, 0.5, 0.1316], ["N", 0.0, 0.8333, 0.1316], ["N", 1.0, 0.3333, 0.1316], ["Ga", 0.1667, 0.6667, 0.1757], ["Ga", 0.3333, 1.0, 0.1757], ["Ga", 0.1667, 0.1667, 0.1757], ["Ga", 0.3333, 0.5, 0.1757], ["Ga", 0.5, 0.8333, 0.1757], ["Ga", 0.5, 0.3333, 0.1757], ["Ga", 0.6667, 0.6667, 0.1757], ["Ga", 0.8333, 1.0, 0.1757], ["Ga", 0.6667, 0.1667, 0.1757], ["Ga", 0.8333, 0.5, 0.1757], ["Ga", 0.0, 0.8333, 0.1757], ["Ga", 1.0, 0.3333, 0.1757], ["N", 0.0, 0.5, 0.1901], ["N", 0.1667, 0.8333, 0.1901], ["N", 0.0, 0.0, 0.1901], ["N", 0.1667, 0.3333, 0.1901], ["N", 0.3333, 0.6667, 0.1901], ["N", 0.3333, 0.1667, 0.1901], ["N", 0.5, 0.5, 0.1901], ["N", 0.6667, 0.8333, 0.1901], ["N", 0.5, 0.0, 0.1901], ["N", 0.6667, 0.3333, 0.1901], ["N", 0.8333, 0.6667, 0.1901], ["N", 0.8333, 0.1667, 0.1901], ["Ga", 0.0, 0.5, 0.2342], ["Ga", 0.1667, 0.8333, 0.2342], ["Ga", 0.0, 0.0, 0.2342], ["Ga", 0.1667, 0.3333, 0.2342], ["Ga", 0.3333, 0.6667, 0.2342], ["Ga", 0.3333, 0.1667, 0.2342], ["Ga", 0.5, 0.5, 0.2342], ["Ga", 0.6667, 0.8333, 0.2342], ["Ga", 0.5, 0.0, 0.2342], ["Ga", 0.6667, 0.3333, 0.2342], ["Ga", 0.8333, 0.6667, 0.2342], ["Ga", 0.8333, 0.1667, 0.2342], ["N", 0.1667, 0.6667, 0.2487], ["N", 0.3333, 1.0, 0.2487], ["N", 0.1667, 0.1667, 0.2487], ["N", 0.3333, 0.5, 0.2487], ["N", 0.5, 0.8333, 0.2487], ["N", 0.5, 0.3333, 0.2487], ["N", 0.6667, 0.6667, 0.2487], ["N", 0.8333, 1.0, 0.2487], ["N", 0.6667, 0.1667, 0.2487], ["N", 0.8333, 0.5, 0.2487], ["N", 0.0, 0.8333, 0.2487], ["N", 1.0, 0.3333, 0.2487], ["H", 0.3333, 1.0, 0.2717], ["H", 0.1667, 0.1667, 0.2717], ["H", 0.3333, 0.5, 0.2717], ["H", 0.5, 0.8333, 0.2717], ["H", 0.6667, 0.6667, 0.2717], ["H", 0.6667, 0.1667, 0.2717], ["H", 0.8333, 0.5, 0.2717], ["H", 0.0, 0.8333, 0.2717], ["H", 1.0, 0.3333, 0.2717], ["O", 0.8696, 0.6804, 0.7278], ["O", 0.0927, 0.3645, 0.7305], ["O", 0.433, 0.4706, 0.7925], ["O", 0.5938, 0.0723, 0.7524], ["O", 0.541, 0.9976, 0.8594], ["O", 0.6768, 0.1583, 0.9086], ["Hf", 0.8567, 0.5204, 0.6992], ["Hf", 0.8129, 0.3631, 0.9252], ["O", 0.886, 0.2848, 0.7917], ["Hf", 0.8223, 0.8077, 0.7028], ["O", 0.8387, 0.1752, 0.6754], ["O", 0.1551, 0.3325, 0.9576], ["Hf", 0.1003, 0.4571, 0.8776], ["O", 0.3513, 0.562, 0.7263], ["O", 0.5047, 0.9953, 0.9616], ["O", 0.8279, 0.6599, 0.6729], ["O", 0.3166, 0.9953, 0.8512], ["Hf", 0.3125, 0.5072, 0.9338], ["O", 0.46, 0.362, 0.7433], ["Hf", 0.7559, 0.0975, 0.8713], ["O", 0.4783, 0.1621, 0.7161], ["O", 0.5562, 0.6212, 0.8381], ["O", 0.9579, 0.5315, 0.8962], ["Hf", 0.345, 0.8417, 0.875], ["O", 0.9937, 0.7868, 0.9123], ["Hf", 0.8629, 0.6426, 0.88], ["O", 0.7251, 0.9025, 0.8558], ["O", 0.3187, 0.6513, 0.9602], ["O", 0.0024, 0.5055, 0.6728], ["O", 0.1463, 0.7362, 0.8559], ["Hf", 0.8969, 0.9583, 0.8306], ["O", 0.6537, 0.3292, 0.9572], ["O", 0.9234, 0.5408, 0.7816], ["O", 0.6407, 0.959, 0.7098], ["O", 0.1047, 0.0871, 0.9029], ["O", 0.3201, 0.1093, 0.7702], ["O", 0.5204, 0.8433, 0.9042], ["O", 0.6671, 0.7754, 0.734], ["O", 0.2037, 0.214, 0.7218], ["Sc", 0.109, 0.6918, 0.9301], ["Hf", 0.5643, 0.7167, 0.8786], ["Hf", 0.7434, 0.9815, 0.7522], ["O", 0.9277, 0.9923, 0.7327], ["O", 0.9735, 0.5031, 0.9552], ["O", 0.9333, 0.1507, 0.8449], ["Sc", 0.0622, 0.304, 0.8123], ["O", 0.6924, 0.8563, 0.9582], ["Hf", 0.1344, 0.8746, 0.8287], ["O", 0.3666, 0.8322, 0.7266], ["O", 0.347, 0.17, 0.958], ["O", 0.466, 0.4435, 0.6738], ["O", 0.1379, 0.345, 0.6748], ["O", 0.1548, 0.9119, 0.731], ["Hf", 0.123, 0.0453, 0.7588], ["Hf", 0.3049, 0.951, 0.6985], ["O", 0.7396, 0.7182, 0.8962], ["O", 0.02, 0.4502, 0.8373], ["Hf", 0.8435, 0.414, 0.8174], ["Hf", 0.3734, 0.5987, 0.8147], ["O", 0.1529, 0.851, 0.9607], ["Hf", 0.52, 0.2153, 0.762], ["O", 0.7593, 0.5207, 0.8417], ["O", 0.4592, 0.4682, 0.9585], ["O", 0.6279, 0.3384, 0.7985], ["O", 0.9346, 0.7995, 0.8467], ["O", 0.8123, 0.9665, 0.7921], ["O", 0.0247, 0.8877, 0.7885], ["Hf", 0.5141, 0.1438, 0.8386], ["O", 0.4967, 0.0168, 0.6737], ["Sc", 0.0285, 0.7201, 0.7584], ["O", 0.2238, 0.3885, 0.8451], ["Sc", 0.9348, 0.3839, 0.7529], ["O", 0.1805, 0.3431, 0.901], ["O", 0.4822, 0.0604, 0.7994], ["O", 0.4341, 0.2862, 0.8449], ["O", 0.6977, 0.4468, 0.9059], ["O", 0.3786, 0.6905, 0.8548], ["O", 0.6974, 0.341, 0.6752], ["Hf", 0.1699, 0.5233, 0.6997], ["O", 0.8107, 0.6837, 0.9605], ["O", 0.1224, 0.0674, 0.8391], ["O", 0.3711, 0.2165, 0.9021], ["O", 0.1326, 0.2171, 0.7796], ["O", 0.8259, 0.0154, 0.9099], ["Hf", 0.211, 0.0173, 0.9303], ["O", 0.9599, 0.9905, 0.6765], ["Hf", 0.0105, 0.1831, 0.9272], ["Hf", 0.3939, 0.888, 0.772], ["O", 0.175, 0.814, 0.6715], ["O", 0.0435, 0.5752, 0.7267], ["O", 0.6497, 0.7719, 0.6746], ["O", 0.2053, 0.8044, 0.7905], ["O", 0.4607, 0.5367, 0.9029], ["Hf", 0.5015, 0.7544, 0.7063], ["O", 0.8484, 0.174, 0.7321], ["O", 0.0113, 0.0124, 0.9558], ["O", 0.2769, 0.8962, 0.911], ["O", 0.3007, 0.1172, 0.6732], ["O", 0.7597, 0.3544, 0.73], ["Hf", 0.2857, 0.3931, 0.7563], ["O", 0.2247, 0.6103, 0.906], ["O", 0.9348, 0.2908, 0.8992], ["O", 0.3394, 0.664, 0.6739], ["O", 0.7267, 0.244, 0.8467], ["Hf", 0.5143, 0.3572, 0.9308], ["Hf", 0.6675, 0.1551, 0.7038], ["Hf", 0.6406, 0.9917, 0.9361], ["O", 0.839, 0.1764, 0.9563], ["Hf", 0.9971, 0.1751, 0.7027], ["O", 0.2075, 0.4836, 0.7871], ["Hf", 0.5639, 0.4559, 0.8229], ["Hf", 0.3962, 0.2872, 0.7012], ["O", 0.4602, 0.769, 0.7879], ["Hf", 0.2384, 0.2259, 0.869], ["Hf", 0.8458, 0.8323, 0.9336]]}, "structure_after_r2scan": {"lattice_angstrom": [[9.567, 5.524, 0.0], [-9.567, 5.524, 0.0], [0.0, 0.0, 44.349]], "sites_fractional": [["Ga", 0.0003, 0.498, 0.6309], ["Ga", 0.1666, 0.8285, 0.6312], ["Ga", 0.9973, 0.9984, 0.6345], ["Ga", 0.1663, 0.3363, 0.6328], ["Ga", 0.336, 0.6678, 0.6318], ["Ga", 0.3302, 0.1585, 0.6318], ["Ga", 0.4983, 0.4931, 0.6338], ["Ga", 0.6658, 0.8257, 0.6334], ["Ga", 0.5016, 0.0016, 0.6324], ["Ga", 0.6707, 0.3335, 0.6337], ["Ga", 0.8323, 0.6651, 0.6311], ["Ga", 0.8342, 0.1662, 0.6332], ["N", 0.1682, 0.6629, 0.6171], ["N", 0.3333, 0.9958, 0.617], ["N", 0.1643, 0.1663, 0.6196], ["N", 0.3347, 0.4993, 0.6185], ["N", 0.5034, 0.8341, 0.6189], ["N", 0.5001, 0.3269, 0.6188], ["N", 0.6631, 0.6599, 0.6179], ["N", 0.8304, 0.9963, 0.6192], ["N", 0.6693, 0.1672, 0.6184], ["N", 0.8345, 0.5, 0.6176], ["N", 0.0005, 0.8347, 0.6187], ["N", 0.9991, 0.331, 0.6176], ["Ga", 0.1671, 0.6662, 0.5736], ["Ga", 0.3338, 0.9997, 0.5737], ["Ga", 0.1659, 0.1666, 0.5748], ["Ga", 0.3337, 0.4997, 0.5744], ["Ga", 0.5009, 0.8338, 0.5744], ["Ga", 0.5005, 0.3327, 0.5746], ["Ga", 0.6656, 0.6655, 0.5741], ["Ga", 0.8328, 0.9995, 0.5748], ["Ga", 0.6673, 0.1671, 0.5745], ["Ga", 0.8331, 0.4997, 0.5739], ["Ga", 0.0002, 0.8342, 0.5743], ["Ga", 0.9997, 0.3328, 0.5739], ["N", 0.0, 0.5, 0.5597], ["N", 0.1667, 0.8333, 0.5597], ["N", 0.0, 0.0, 0.5597], ["N", 0.1667, 0.3333, 0.5597], ["N", 0.3333, 0.6667, 0.5597], ["N", 0.3333, 0.1667, 0.5597], ["N", 0.5, 0.5, 0.5597], ["N", 0.6667, 0.8333, 0.5597], ["N", 0.5, 0.0, 0.5597], ["N", 0.6667, 0.3333, 0.5597], ["N", 0.8333, 0.6667, 0.5597], ["N", 0.8333, 0.1667, 0.5597], ["Ga", 0.0, 0.5, 0.5155], ["Ga", 0.1667, 0.8333, 0.5155], ["Ga", 0.0, 0.0, 0.5155], ["Ga", 0.1667, 0.3333, 0.5155], ["Ga", 0.3333, 0.6667, 0.5155], ["Ga", 0.3333, 0.1667, 0.5155], ["Ga", 0.5, 0.5, 0.5155], ["Ga", 0.6667, 0.8333, 0.5155], ["Ga", 0.5, 0.0, 0.5155], ["Ga", 0.6667, 0.3333, 0.5155], ["Ga", 0.8333, 0.6667, 0.5155], ["Ga", 0.8333, 0.1667, 0.5155], ["N", 0.1667, 0.6667, 0.5011], ["N", 0.3333, 1.0, 0.5011], ["N", 0.1667, 0.1667, 0.5011], ["N", 0.3333, 0.5, 0.5011], ["N", 0.5, 0.8333, 0.5011], ["N", 0.5, 0.3333, 0.5011], ["N", 0.6667, 0.6667, 0.5011], ["N", 0.8333, 1.0, 0.5011], ["N", 0.6667, 0.1667, 0.5011], ["N", 0.8333, 0.5, 0.5011], ["N", 0.0, 0.8333, 0.5011], ["N", 1.0, 0.3333, 0.5011], ["Ga", 0.1667, 0.6667, 0.457], ["Ga", 0.3333, 1.0, 0.457], ["Ga", 0.1667, 0.1667, 0.457], ["Ga", 0.3333, 0.5, 0.457], ["Ga", 0.5, 0.8333, 0.457], ["Ga", 0.5, 0.3333, 0.457], ["Ga", 0.6667, 0.6667, 0.457], ["Ga", 0.8333, 1.0, 0.457], ["Ga", 0.6667, 0.1667, 0.457], ["Ga", 0.8333, 0.5, 0.457], ["Ga", 0.0, 0.8333, 0.457], ["Ga", 1.0, 0.3333, 0.457], ["N", 0.0, 0.5, 0.4425], ["N", 0.1667, 0.8333, 0.4425], ["N", 0.0, 0.0, 0.4425], ["N", 0.1667, 0.3333, 0.4425], ["N", 0.3333, 0.6667, 0.4425], ["N", 0.3333, 0.1667, 0.4425], ["N", 0.5, 0.5, 0.4425], ["N", 0.6667, 0.8333, 0.4425], ["N", 0.5, 0.0, 0.4425], ["N", 0.6667, 0.3333, 0.4425], ["N", 0.8333, 0.6667, 0.4425], ["N", 0.8333, 0.1667, 0.4425], ["Ga", 0.0, 0.5, 0.3984], ["Ga", 0.1667, 0.8333, 0.3984], ["Ga", 0.0, 0.0, 0.3984], ["Ga", 0.1667, 0.3333, 0.3984], ["Ga", 0.3333, 0.6667, 0.3984], ["Ga", 0.3333, 0.1667, 0.3984], ["Ga", 0.5, 0.5, 0.3984], ["Ga", 0.6667, 0.8333, 0.3984], ["Ga", 0.5, 0.0, 0.3984], ["Ga", 0.6667, 0.3333, 0.3984], ["Ga", 0.8333, 0.6667, 0.3984], ["Ga", 0.8333, 0.1667, 0.3984], ["N", 0.1667, 0.6667, 0.384], ["N", 0.3333, 1.0, 0.384], ["N", 0.1667, 0.1667, 0.384], ["N", 0.3333, 0.5, 0.384], ["N", 0.5, 0.8333, 0.384], ["N", 0.5, 0.3333, 0.384], ["N", 0.6667, 0.6667, 0.384], ["N", 0.8333, 1.0, 0.384], ["N", 0.6667, 0.1667, 0.384], ["N", 0.8333, 0.5, 0.384], ["N", 0.0, 0.8333, 0.384], ["N", 1.0, 0.3333, 0.384], ["H", 0.3333, 1.0, 0.361], ["H", 0.1667, 0.1667, 0.361], ["H", 0.3333, 0.5, 0.361], ["H", 0.5, 0.8333, 0.361], ["H", 0.6667, 0.6667, 0.361], ["H", 0.6667, 0.1667, 0.361], ["H", 0.8333, 0.5, 0.361], ["H", 0.0, 0.8333, 0.361], ["H", 1.0, 0.3333, 0.361], ["Ga", 0.9983, 0.5031, 0.9979], ["Ga", 0.1664, 0.838, 0.0017], ["Ga", 0.0027, 0.0034, 0.9996], ["Ga", 0.1664, 0.3361, 0.0003], ["Ga", 0.3319, 0.6695, 0.0007], ["Ga", 0.3367, 0.1688, 0.9996], ["Ga", 0.4968, 0.4994, 0.0006], ["Ga", 0.6683, 0.835, 0.9999], ["Ga", 0.4997, 0.0012, 0.0019], ["Ga", 0.6665, 0.3336, 0.9995], ["Ga", 0.8311, 0.6686, 0.0004], ["Ga", 0.8362, 0.1713, 0.9991], ["N", 0.1634, 0.6682, 0.0143], ["N", 0.3343, 0.0033, 0.0154], ["N", 0.169, 0.1695, 0.0137], ["N", 0.332, 0.5011, 0.0148], ["N", 0.5012, 0.8332, 0.0148], ["N", 0.5015, 0.3351, 0.0143], ["N", 0.6625, 0.6665, 0.0145], ["N", 0.8362, 0.0041, 0.0139], ["N", 0.67, 0.1704, 0.0145], ["N", 0.8324, 0.5017, 0.0137], ["N", 0.9979, 0.8364, 0.015], ["N", 0.0007, 0.3384, 0.0138], ["Ga", 0.1656, 0.6662, 0.0583], ["Ga", 0.3335, 0.0007, 0.0589], ["Ga", 0.167, 0.1669, 0.0581], ["Ga", 0.3332, 0.5001, 0.0586], ["Ga", 0.5003, 0.8329, 0.0586], ["Ga", 0.5004, 0.3334, 0.0584], ["Ga", 0.6659, 0.6667, 0.0584], ["Ga", 0.8339, 0.0008, 0.0581], ["Ga", 0.6677, 0.1677, 0.0584], ["Ga", 0.8335, 0.5001, 0.0579], ["Ga", 0.9994, 0.8339, 0.0586], ["Ga", 0.9999, 0.3343, 0.058], ["N", 0.0, 0.5, 0.073], ["N", 0.1667, 0.8333, 0.073], ["N", 0.0, 0.0, 0.073], ["N", 0.1667, 0.3333, 0.073], ["N", 0.3333, 0.6667, 0.073], ["N", 0.3333, 0.1667, 0.073], ["N", 0.5, 0.5, 0.073], ["N", 0.6667, 0.8333, 0.073], ["N", 0.5, 0.0, 0.073], ["N", 0.6667, 0.3333, 0.073], ["N", 0.8333, 0.6667, 0.073], ["N", 0.8333, 0.1667, 0.073], ["Ga", 0.0, 0.5, 0.1171], ["Ga", 0.1667, 0.8333, 0.1171], ["Ga", 0.0, 0.0, 0.1171], ["Ga", 0.1667, 0.3333, 0.1171], ["Ga", 0.3333, 0.6667, 0.1171], ["Ga", 0.3333, 0.1667, 0.1171], ["Ga", 0.5, 0.5, 0.1171], ["Ga", 0.6667, 0.8333, 0.1171], ["Ga", 0.5, 0.0, 0.1171], ["Ga", 0.6667, 0.3333, 0.1171], ["Ga", 0.8333, 0.6667, 0.1171], ["Ga", 0.8333, 0.1667, 0.1171], ["N", 0.1667, 0.6667, 0.1316], ["N", 0.3333, 1.0, 0.1316], ["N", 0.1667, 0.1667, 0.1316], ["N", 0.3333, 0.5, 0.1316], ["N", 0.5, 0.8333, 0.1316], ["N", 0.5, 0.3333, 0.1316], ["N", 0.6667, 0.6667, 0.1316], ["N", 0.8333, 1.0, 0.1316], ["N", 0.6667, 0.1667, 0.1316], ["N", 0.8333, 0.5, 0.1316], ["N", 0.0, 0.8333, 0.1316], ["N", 1.0, 0.3333, 0.1316], ["Ga", 0.1667, 0.6667, 0.1757], ["Ga", 0.3333, 1.0, 0.1757], ["Ga", 0.1667, 0.1667, 0.1757], ["Ga", 0.3333, 0.5, 0.1757], ["Ga", 0.5, 0.8333, 0.1757], ["Ga", 0.5, 0.3333, 0.1757], ["Ga", 0.6667, 0.6667, 0.1757], ["Ga", 0.8333, 1.0, 0.1757], ["Ga", 0.6667, 0.1667, 0.1757], ["Ga", 0.8333, 0.5, 0.1757], ["Ga", 0.0, 0.8333, 0.1757], ["Ga", 1.0, 0.3333, 0.1757], ["N", 0.0, 0.5, 0.1901], ["N", 0.1667, 0.8333, 0.1901], ["N", 0.0, 0.0, 0.1901], ["N", 0.1667, 0.3333, 0.1901], ["N", 0.3333, 0.6667, 0.1901], ["N", 0.3333, 0.1667, 0.1901], ["N", 0.5, 0.5, 0.1901], ["N", 0.6667, 0.8333, 0.1901], ["N", 0.5, 0.0, 0.1901], ["N", 0.6667, 0.3333, 0.1901], ["N", 0.8333, 0.6667, 0.1901], ["N", 0.8333, 0.1667, 0.1901], ["Ga", 0.0, 0.5, 0.2342], ["Ga", 0.1667, 0.8333, 0.2342], ["Ga", 0.0, 0.0, 0.2342], ["Ga", 0.1667, 0.3333, 0.2342], ["Ga", 0.3333, 0.6667, 0.2342], ["Ga", 0.3333, 0.1667, 0.2342], ["Ga", 0.5, 0.5, 0.2342], ["Ga", 0.6667, 0.8333, 0.2342], ["Ga", 0.5, 0.0, 0.2342], ["Ga", 0.6667, 0.3333, 0.2342], ["Ga", 0.8333, 0.6667, 0.2342], ["Ga", 0.8333, 0.1667, 0.2342], ["N", 0.1667, 0.6667, 0.2487], ["N", 0.3333, 1.0, 0.2487], ["N", 0.1667, 0.1667, 0.2487], ["N", 0.3333, 0.5, 0.2487], ["N", 0.5, 0.8333, 0.2487], ["N", 0.5, 0.3333, 0.2487], ["N", 0.6667, 0.6667, 0.2487], ["N", 0.8333, 1.0, 0.2487], ["N", 0.6667, 0.1667, 0.2487], ["N", 0.8333, 0.5, 0.2487], ["N", 0.0, 0.8333, 0.2487], ["N", 1.0, 0.3333, 0.2487], ["H", 0.3333, 1.0, 0.2717], ["H", 0.1667, 0.1667, 0.2717], ["H", 0.3333, 0.5, 0.2717], ["H", 0.5, 0.8333, 0.2717], ["H", 0.6667, 0.6667, 0.2717], ["H", 0.6667, 0.1667, 0.2717], ["H", 0.8333, 0.5, 0.2717], ["H", 0.0, 0.8333, 0.2717], ["H", 1.0, 0.3333, 0.2717], ["O", 0.878, 0.6874, 0.7279], ["O", 0.1032, 0.3731, 0.7308], ["O", 0.4502, 0.4847, 0.7918], ["O", 0.6059, 0.085, 0.7518], ["O", 0.5543, 0.0082, 0.8594], ["O", 0.689, 0.1661, 0.9087], ["Hf", 0.8645, 0.5275, 0.6992], ["Hf", 0.823, 0.3718, 0.9249], ["O", 0.9013, 0.2949, 0.7918], ["Hf", 0.8306, 0.8147, 0.703], ["O", 0.8459, 0.18, 0.6752], ["O", 0.1626, 0.3378, 0.958], ["Hf", 0.1121, 0.4625, 0.8774], ["O", 0.3603, 0.5719, 0.7265], ["O", 0.5153, 0.9998, 0.9617], ["O", 0.8343, 0.6657, 0.6729], ["O", 0.3313, 0.0044, 0.8506], ["Hf", 0.3208, 0.5122, 0.9338], ["O", 0.4701, 0.3694, 0.7432], ["Hf", 0.768, 0.1054, 0.871], ["O", 0.4891, 0.171, 0.7155], ["O", 0.5692, 0.6317, 0.8379], ["O", 0.9723, 0.5417, 0.8968], ["Hf", 0.3576, 0.8512, 0.8745], ["O", 0.0089, 0.8007, 0.9128], ["Hf", 0.885, 0.6584, 0.8794], ["O", 0.7388, 0.9114, 0.8557], ["O", 0.3097, 0.6512, 0.96], ["O", 0.0091, 0.5103, 0.6728], ["O", 0.1521, 0.7478, 0.8568], ["Hf", 0.9106, 0.9699, 0.8304], ["O", 0.6614, 0.3354, 0.9571], ["O", 0.9365, 0.5501, 0.7815], ["O", 0.6507, 0.9666, 0.7103], ["O", 0.1174, 0.0963, 0.9029], ["O", 0.334, 0.1086, 0.7684], ["O", 0.5323, 0.8505, 0.9037], ["O", 0.6763, 0.7829, 0.7341], ["O", 0.2133, 0.2216, 0.7217], ["Sc", 0.1261, 0.6949, 0.9309], ["Hf", 0.5772, 0.7243, 0.8783], ["Hf", 0.7535, 0.9891, 0.7523], ["O", 0.9376, 0.0005, 0.7328], ["O", 0.9815, 0.5078, 0.9556], ["O", 0.9475, 0.1614, 0.8451], ["Sc", 0.0782, 0.3156, 0.8124], ["O", 0.6987, 0.8596, 0.9581], ["Hf", 0.1478, 0.8868, 0.8285], ["O", 0.3764, 0.8425, 0.7266], ["O", 0.3496, 0.172, 0.9578], ["O", 0.4746, 0.4511, 0.674], ["O", 0.1458, 0.3513, 0.6747], ["O", 0.1615, 0.9183, 0.7305], ["Hf", 0.136, 0.055, 0.7583], ["Hf", 0.313, 0.9579, 0.6985], ["O", 0.7526, 0.7249, 0.8955], ["O", 0.0331, 0.4607, 0.8374], ["Hf", 0.8573, 0.4235, 0.8175], ["Hf", 0.3938, 0.6165, 0.8134], ["O", 0.1622, 0.8539, 0.9609], ["Hf", 0.5361, 0.2279, 0.7615], ["O", 0.7757, 0.5329, 0.8417], ["O", 0.4665, 0.4745, 0.9585], ["O", 0.6426, 0.3506, 0.7983], ["O", 0.9478, 0.8125, 0.8465], ["O", 0.8231, 0.9773, 0.7923], ["O", 0.0368, 0.9002, 0.7885], ["Hf", 0.5286, 0.1555, 0.8388], ["O", 0.5045, 0.0199, 0.6737], ["Sc", 0.0376, 0.7277, 0.7583], ["O", 0.2346, 0.3968, 0.846], ["Sc", 0.9446, 0.3917, 0.7529], ["O", 0.1936, 0.3512, 0.9017], ["O", 0.5003, 0.0749, 0.7995], ["O", 0.4491, 0.2993, 0.8446], ["O", 0.7087, 0.4535, 0.9058], ["O", 0.3917, 0.7028, 0.8535], ["O", 0.7056, 0.3478, 0.675], ["Hf", 0.1782, 0.5302, 0.6998], ["O", 0.8196, 0.6887, 0.9601], ["O", 0.1376, 0.078, 0.8393], ["O", 0.3856, 0.2247, 0.9014], ["O", 0.1518, 0.2281, 0.78], ["O", 0.8367, 0.0218, 0.9101], ["Hf", 0.2171, 0.0169, 0.9298], ["O", 0.9678, 0.997, 0.6765], ["Hf", 0.0207, 0.1891, 0.9274], ["Hf", 0.4047, 0.904, 0.7717], ["O", 0.1844, 0.82, 0.6716], ["O", 0.0517, 0.5829, 0.7266], ["O", 0.6577, 0.7803, 0.6747], ["O", 0.2173, 0.8147, 0.7907], ["O", 0.4729, 0.5447, 0.9031], ["Hf", 0.5101, 0.7632, 0.7064], ["O", 0.8587, 0.1831, 0.732], ["O", 0.0175, 0.0162, 0.956], ["O", 0.2891, 0.9001, 0.9111], ["O", 0.3088, 0.1236, 0.6732], ["O", 0.7678, 0.3626, 0.7303], ["Hf", 0.2997, 0.4048, 0.7564], ["O", 0.2384, 0.6174, 0.9051], ["O", 0.9472, 0.2989, 0.8996], ["O", 0.3471, 0.671, 0.674], ["O", 0.741, 0.2539, 0.8466], ["Hf", 0.5256, 0.3659, 0.93], ["Hf", 0.6763, 0.1615, 0.7038], ["Hf", 0.6511, 0.9987, 0.9358], ["O", 0.8469, 0.1791, 0.9568], ["Hf", 0.0052, 0.1821, 0.7028], ["O", 0.2236, 0.4957, 0.7875], ["Hf", 0.58, 0.468, 0.8225], ["Hf", 0.4054, 0.2934, 0.701], ["O", 0.4758, 0.7867, 0.7869], ["Hf", 0.2528, 0.236, 0.8692], ["Hf", 0.8537, 0.8375, 0.9333]]}, "definitions": "The barrier for holes is the channel's valence edge less the insulator's, and that for electrons is the insulator's conduction edge less the channel's. By our own rule, the glass's valence edge passes over one filled level for every 20 anions, which in oxides usually puts it 0.2 to 0.7 eV under the highest, and with nitrogen can put it further. Its conduction edge passes over up to as many empty levels that are spread over fewer than ten atoms.", "run_times": ["r²SCAN and HSE06 on the channel's crystal (4 atoms): 11 s on 16 vCPUs (Intel Xeon).", "melt, quench and vibrations of the glass with PET-MAD, 6 runs (106 atoms): 2,211 to 2,326 s each on 4 vCPUs (AMD EPYC).", "r²SCAN relaxation of the glass in the DFT code, 6 runs (106 atoms): 157 to 809 s each on 16 vCPUs (AMD EPYC, Intel Xeon).", "levels of the glass in the DFT code, once with HSE06 and twice with dielectric-dependent PBE0, 6 runs (106 atoms): 526 to 819 s each on 16 vCPUs (AMD EPYC, Intel Xeon).", "melt and quench of the insulator on the channel with PET-MAD, 10 runs (283 atoms): 843 to 2,110 s each on 16 vCPUs (AMD EPYC, Intel Xeon).", "r²SCAN relaxation of the stack in the DFT code, 10 runs (373 atoms): 414 to 1,133 s each on 16 vCPUs (AMD EPYC, Intel Xeon)."]}